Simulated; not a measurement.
{"title": "Selective deposition: binding and first reactions of hexyne [3-hexyne] on Si(100)-(2×1), with one H on each dimer atom", "notation": "A star marks what is bound to the surface. ·H marks a molecule or ligand that has taken up a hydrogen.", "series": [{"series": "Selective deposition: hexyne [3-hexyne] on each surface", "what_changes": "the surface"}, {"series": "Selective deposition: each inhibitor on Si(100)-(2×1), with one H on each dimer atom", "what_changes": "the inhibitor"}], "method": {"slab": "The slab was cut from the bulk crystal, with 7 atomic layers and an H-capped back. The lowest 2 layers and their H are held. For this record DFT relaxed all but the 32 held atoms of the slab's 80 (Si₅₆H₂₄), in a periodic cell of 10.87 by 10.87 Å at 90° (1.18 nm²) that is 32.5 Å high.", "dft": "Plane-wave PAW DFT, with a cutoff of 510 eV (around which the plane waves fade out), a 2×2 mesh of k-points shifted from Γ by 0.5 and 0.5 of a step, Gaussian smearing of 0.01 eV and a dipole correction. Each gas is one molecule in a box, at the same cutoff. Structures were converged on r²SCAN+rVV10's own forces, to 0.03 eV/Å unless a doubt says otherwise, by our optimiser, in which a learned potential only chooses the next point. Each energy is then a single point with a search for lower electronic states, magnetic ones included. The values in HSE06-D3(BJ), optB88-vdW, rev-vdW-DF2 and ωB97M-V are such single points on r²SCAN+rVV10's structures, and not those methods' own minima or saddles.", "search_for_poses": "Poses of the whole molecule were proposed by the learned potential PET-MAD-S 1.6.0 and another learned potential, from 240 starts and by brief heating. DFT relaxed 6 of the lowest. The bound state is the lowest that stayed whole, of those and of the reactions' own starts, and a lower one may exist.", "search_for_reactions": "The sorts of reaction were chosen by rule, from the molecule's groups and the face's sites. Each was searched with the potential PET-MAD (PET-MAD-S 1.6, learned from r²SCAN without spin), with D3(BJ) added, from many docked starts at a few sites of each kind and from the lowest poses, by climbing from half-made bonds and by driving them. A second search with a learned potential proposed further paths. DFT followed the likeliest paths of the likeliest sorts, going by their tops and by how firmly their products are held. A product is its own path's, where one was joined, and a lower one may lie at another site. A saddle has a negative curvature in DFT, and was followed down on both sides unless its outcome says otherwise. No barrier was searched for between the gas, the bound state and a path's own start. A lower path, or another reaction altogether, may exist.", "warnings": "The optimiser's points go through the program's interface for dynamics, which can warn of a trajectory's energy whenever the search jumps to an unrelated structure. A real change of electronic state at a given structure shows against its single point, and is then listed as a doubt.", "states": "All of these are r²SCAN+rVV10's, unless a key names another method. An atom's number is its place in the cell, and a bonded neighbour is any atom within about 1.3 times the sum of the covalent radii, which at a saddle can be a mere contact. Energies count from the surface before the step, with any arriving gas far away. An imaginary wavenumber is from DFT's curvature along a direction that the optimiser's model gave, so its size is a lower limit. Bader's charges are left out where their basins were doubtful, and on a slab with covalent bonds between like atoms, where their signs can mislead. Löwdin's are on another scale, and are too positive by the electrons that their orbitals miss, as their mean shows. A slab's gap and edges are those of the whole thin slab at its k-points, surface states and underside included, so they aren't the material's own. Those points omit Γ, so they can overstate even the slab's gap, and serve only to compare states. Where a molecule has no bound empty level, its LUMO is a state of its box. The dipole is the whole cell's, and is positive where its positive end is on top. Lists of vibrations hold the other atoms still, and so can give a smaller imaginary one. Positions are those of the molecule and the atoms that hold it, with the vacuum along +z."}, "known_errors": ["This method's transition states missed our check against measurements: r²SCAN+rVV10 put 18 of 19, mostly of small molecules on silicon and metals, lower against the gas than experiments do, and was off by 0.38 eV on average (76% of their mean size, or 3.7 decades in a rate at 250 °C), and rev-vdW-DF2 by 0.30 eV (59%). A second check judged r²SCAN+rVV10's mean errors by pass marks that we fixed beforehand. Its measurements are mostly of small molecules, and its desorptions mostly of weakly bound ones, near 200 K. The 55 free-energy barriers to desorption from metals were 22% off, mostly too high, which passes, but is no better than guessing one value for all (rev-vdW-DF2 was 30% off, mostly too low, and misses). Without Au and Ag r²SCAN+rVV10's error is 32%, which would miss. The 31 on bare oxides and graphite were 18% off, which passes (rev-vdW-DF2 was 29% off, and misses). The 20 prefactors of desorption were 1.5 decades off, mostly too high, which only just passes, but is no better than guessing one value for all. The 16 free-energy barriers to a first reaction on metals were 26% off, mostly too low, which misses (rev-vdW-DF2 was 26% off, mostly too low, and misses). The 14 free-energy barriers to a layer's decomposition on metals were 51% off, mostly too high, which misses, and is no better than guessing one value for all (rev-vdW-DF2 was 50% off, and misses). The worst was four times too high, in a perfect layer that left its fragments no free site, and 3 more layers gave no value. The 10 chances that a precursor reacts at a collision were 4.2 decades off, too high in 8, which misses, and is no better than guessing one value for all (rev-vdW-DF2 was 4.0 decades off, too high in 8, and misses). About half of those references are our estimates from the dose that saturates a face, whereas the calculation is for its best site. The 12 chances that H₂ or CH₄ reacts at a collision with a metal were 1.6 decades off, too high in 12, which passes (rev-vdW-DF2 was 1.0 decades off, too high in 10, and passes). The 43 full layers' densities were 27% off, which misses. On metals the outcome was right for 42 of 43 molecules that react on heating, and 18 of 27 that leave whole, which misses. Another 5 of its slowest cases hadn't ended. No rate was checked for a precursor of Mo, Ru or Hf, on a native oxide, or for any precursor on a layer.", "In r²SCAN+rVV10, 39 bound states moved by 0.02 eV on average (1% of the binding), and by 0.2 eV at most. The tops of 34 fastest reactions moved by 0.11 eV (11% of the barrier): four were lower by 0.1 to 0.5 eV, and three were higher, the worst by 0.8 and 1.2 eV. Once a slower reaction's top fell by 0.5 eV, which made it the fastest. Both searches share their potentials and their rules for sites, so they can miss the same path.", "Outside the rates, energies are electronic ones, extrapolated to no smearing, with no zero-point, thermal or entropy terms and no spin–orbit coupling. They hold for this slab and coverage, and the slab's size wasn't varied for this case.", "The face is one ideal slab, without steps, defects or impurities other than any that its description names, and it carries one such molecule in each cell.", "These are calculated steps on ideal slabs, and no forecast of whether or where a film grows, even where the methods agree. A rule that we built on such steps called 22 of 50 published cases of selective deposition rightly (44%), where always saying “no selectivity” gets 25.", "Our H-terminated Si(100) is taken to keep all its H, but a dimer's loss of H₂ costs only 2.2 eV on average in r²SCAN+rVV10. So a hot face has some bare dimers, whose reactions are left out, and can outweigh those that are given."], "doubts": ["This is the flat monohydride, whereas a wafer that was last cleaned in HF is rougher and richer in H."], "binding": {"value": {"quantity": "adsorption energy, which is negative where it binds. With its sign turned it's the barrier to desorption, if none lies in the way of adsorption", "eV": {"r²SCAN+rVV10": -0.36, "HSE06-D3(BJ)": -0.47, "optB88-vdW": -0.51, "rev-vdW-DF2": -0.37, "ωB97M-V": -0.45}, "agreement": "The slab's 5 methods with dispersion agree on the sign, and span 0.15 eV, or 42% of r²SCAN+rVV10's value."}, "relaxed_poses_above_the_lowest_in_r²SCAN+rVV10_eV": "0.00 (it reacted), 0.03 (it reacted), 0.03 (it reacted), 1.54, 1.54, 1.56. These are the relaxations' own energies, before any search for a lower magnetic state.", "held_by": "no bond or hydrogen bond, going by distances", "shortest_distances_Å": {"its C to the face's H": 2.66}, "states": {"the surface alone": {"bonded_neighbours_Å": {"H75": "Si51 1.49", "H79": "Si55 1.49"}, "loewdin_charges_e": {"H75": -0.04, "H79": -0.04, "mean of all atoms": 0.04}, "gap_eV": {"r²SCAN+rVV10": 1.69, "HSE06-D3(BJ)": 2.12}, "band_edges_from_the_vacuum_eV": {"r²SCAN+rVV10": {"highest_filled": -5.24, "lowest_empty": -3.56}, "HSE06-D3(BJ)": {"highest_filled": -5.49, "lowest_empty": -3.37}}, "dipole_e_Å": 0.04}, "the free molecule": {"bonded_neighbours_Å": {"C81": "H89 1.09, H87 1.09, H88 1.09, C82 1.53", "C84": "C83 1.21, C85 1.45", "H90": "C82 1.09"}, "loewdin_charges_e": {"C81": -0.44, "C84": -0.03, "H90": 0.21, "mean of all atoms": 0.04}, "homo_lumo_gap_eV": {"r²SCAN+rVV10": 5.93, "HSE06-D3(BJ)": 6.21}}, "the bound molecule": {"bonded_neighbours_Å": {"H75": "Si51 1.49", "H79": "Si55 1.49", "C81": "H87 1.09, H89 1.09, H88 1.09, C82 1.53", "C84": "C83 1.21, C85 1.45", "H90": "C82 1.10"}, "loewdin_charges_e": {"H75": -0.04, "H79": -0.06, "C81": -0.44, "C84": -0.03, "H90": 0.2, "mean of all atoms": 0.04}, "gap_eV": {"r²SCAN+rVV10": 1.68, "HSE06-D3(BJ)": 2.12}, "dipole_e_Å": 0.1}}, "vibrations": {"method": "r²SCAN+rVV10, harmonic, with imaginary wavenumbers written as negative", "moving_atoms": "C6H10", "zero_point_energy_less_the_reactants_eV": 0.02, "wavenumbers_per_cm": [3110, 3108, 3104, 3091, 3030, 3027, 3026, 3016, 2996, 2994, 2325, 1496, 1487, 1486, 1478, 1463, 1460, 1394, 1387, 1341, 1331, 1282, 1280, 1169, 1099, 1096, 1079, 1075, 988, 929, 784, 782, 699, 536, 477, 342, 325, 245, 236, 150, 123, 88, 79, 53, 47, 44, 26, 9]}, "positions_Å": "Si51 2.21 11.38 14.95; Si55 8.67 10.37 14.93; H75 2.59 11.02 16.34; H79 8.31 10.75 16.32; C81 7.10 10.49 18.95; C82 5.94 11.18 18.23; C83 4.69 10.45 18.34; C84 3.67 9.82 18.45; C85 2.46 9.03 18.52; C86 2.55 7.76 17.66; H87 6.88 10.38 20.02; H88 8.02 11.08 18.85; H89 7.28 9.50 18.54; H90 6.19 11.31 17.17; H91 5.81 12.19 18.63; H92 2.25 8.75 19.56; H93 1.61 9.64 18.19; H94 2.70 8.02 16.61; H95 1.63 7.17 17.74; H96 3.39 7.15 17.97"}, "reactions": [{"sort": "addition of the face's Si–H across its C≡C bond", "equation": "Si–H* + hexyne → Si–(hexyne·H)*", "outcome": "DFT joined no sound path from the reactants to the product. A proposed top converged to a saddle, which wasn't followed down.", "doubts": ["Some of these results are doubtful; see the notes after them."], "values": [{"quantity": "barrier, from the bound molecule to the highest saddle", "eV": {"r²SCAN+rVV10": 1.21, "HSE06-D3(BJ)": 1.34, "optB88-vdW": 1.22, "rev-vdW-DF2": 1.12, "ωB97M-V": 1.88}, "agreement": "The slab's 5 methods with dispersion span 0.76 eV, or 63% of r²SCAN+rVV10's value."}, {"quantity": "energy of the highest saddle, from the reactants apart", "eV": {"r²SCAN+rVV10": 0.85, "HSE06-D3(BJ)": 0.87, "optB88-vdW": 0.71, "rev-vdW-DF2": 0.75, "ωB97M-V": 1.43}, "agreement": "The slab's 5 methods with dispersion agree on the sign, and span 0.72 eV, or 85% of r²SCAN+rVV10's value."}, {"quantity": "reaction energy with all the products on the surface, from the reactants apart", "eV": {"r²SCAN+rVV10": -2.11, "HSE06-D3(BJ)": -2.25, "optB88-vdW": -2.12, "rev-vdW-DF2": -2.04, "ωB97M-V": -2.12}, "agreement": "The slab's 5 methods with dispersion agree on the sign, and span 0.21 eV, or 10% of r²SCAN+rVV10's value."}], "notes": ["HSE06-D3(BJ)'s values are less sure, since the program warned of the saddle (dispersion reference change)."], "states": [{"state": "the saddle", "lengths_Å": {"H79–C83": 1.2, "C84–Si55": 3.46, "Si55–H79": 2.06}, "imaginary_wavenumber_per_cm": 42, "bonded_neighbours_Å": {"Si55": "Si47 2.36, Si42 2.37, Si54 2.41", "H79": "C83 1.20", "C83": "H79 1.20, C84 1.28, C82 1.48", "C84": "C83 1.28, C85 1.40"}, "loewdin_charges_e": {"Si55": -0.01, "H79": 0.12, "C83": -0.1, "C84": 0.02, "mean of all atoms": 0.04}, "gap_eV": {"r²SCAN+rVV10": 1.69, "HSE06-D3(BJ)": 2.12}, "dipole_e_Å": 0.23}, {"state": "the surface after the step", "is": "a minimum", "energy_eV": -2.11, "lengths_Å": {"H73–C83": 1.09, "C84–Si49": 1.87, "Si49–H73": 2.87}, "bonded_neighbours_Å": {"Si49": "C84 1.87, Si41 2.36, Si48 2.37, Si52 2.42", "H73": "C83 1.09", "C83": "H73 1.09, C84 1.34, C82 1.49", "C84": "C83 1.34, C85 1.51, Si49 1.87"}, "loewdin_charges_e": {"Si49": 0.34, "H73": 0.16, "C83": -0.1, "C84": -0.21, "mean of all atoms": 0.04}, "gap_eV": {"r²SCAN+rVV10": 1.67, "HSE06-D3(BJ)": 2.1}, "band_edges_from_the_vacuum_eV": {"r²SCAN+rVV10": {"highest_filled": -4.87, "lowest_empty": -3.2}, "HSE06-D3(BJ)": {"highest_filled": -5.13, "lowest_empty": -3.03}}, "dipole_e_Å": 0.28}], "vibrations_at_its_top": {"method": "r²SCAN+rVV10, harmonic, with imaginary wavenumbers written as negative", "moving_atoms": "C6H11Si2", "zero_point_energy_less_the_reactants_eV": -0.06, "wavenumbers_per_cm": [3118, 3106, 3103, 3103, 3053, 3029, 3028, 3026, 3003, 1978, 1870, 1505, 1494, 1484, 1482, 1470, 1455, 1395, 1392, 1361, 1348, 1306, 1280, 1231, 1187, 1141, 1103, 1085, 1079, 1015, 924, 918, 830, 818, 755, 720, 590, 494, 455, 425, 383, 347, 344, 328, 309, 254, 226, 202, 184, 153, 117, 91, 70, 46, 34, 20, -151]}, "positions_Å": {"the saddle": "Si42 6.90 9.45 13.73; Si47 9.57 12.14 13.73; Si54 10.34 8.67 14.95; Si55 8.65 10.39 15.01; H79 7.25 10.62 16.50; C81 4.68 11.65 18.78; C82 5.28 10.84 17.64; C83 6.75 11.01 17.52; C84 7.74 11.50 18.16; C85 9.10 11.66 17.88; C86 10.16 10.90 18.66; H87 5.13 11.37 19.73; H88 3.60 11.49 18.84; H89 4.86 12.72 18.63; H90 4.82 11.11 16.69; H91 5.06 9.77 17.77; H92 9.05 11.16 16.74; H93 9.40 12.69 17.68; H94 10.31 11.35 19.65; H95 11.11 10.93 18.13; H96 9.86 9.86 18.80", "the surface after the step": "Si42 6.87 9.43 13.72; Si47 9.59 12.16 13.72; Si49 14.10 4.96 14.98; Si54 10.36 8.66 14.94; Si55 8.66 10.37 14.94; H73 13.48 7.48 16.19; H79 8.28 10.74 16.33; C81 14.00 8.37 18.78; C82 12.98 7.34 18.31; C83 13.37 6.74 16.99; C84 13.61 5.45 16.72; C85 13.54 4.36 17.77; C86 14.76 4.37 18.69; H87 14.98 7.91 18.94; H88 13.68 8.84 19.71; H89 14.13 9.16 18.03; H90 12.00 7.83 18.19; H91 12.85 6.56 19.06; H92 12.62 4.47 18.36; H93 13.47 3.38 17.28; H94 15.68 4.30 18.11; H95 14.74 3.53 19.38; H96 14.80 5.29 19.27"}, "notes_on_the_results": {"doubts": ["Its saddle is DFT's version of a proposed path's top, and wasn't joined to the reactants and the product, so a higher one may lie on the way."]}}, {"sort": "a reaction in which the face's Si–Si bond parts", "equation": "hexyne → C₆H₁₀*, with new covalent bonds", "reacting_bonds": {"where_the_path's_search_began": "as in a pose that reacted while it was relaxed", "bonds_to_form": ["C83–Si49", "C84–Si52"], "bonds_to_break": ["Si49–Si52"]}, "outcome": "One saddle was found on the path.", "values": [{"quantity": "barrier, from the bound molecule to the highest saddle", "eV": {"r²SCAN+rVV10": 1.76, "HSE06-D3(BJ)": 1.83, "optB88-vdW": 1.76, "rev-vdW-DF2": 1.68, "ωB97M-V": 2.11}, "agreement": "The slab's 5 methods with dispersion span 0.43 eV, or 24% of r²SCAN+rVV10's value."}, {"quantity": "energy of the highest saddle, from the reactants apart", "eV": {"r²SCAN+rVV10": 1.4, "HSE06-D3(BJ)": 1.36, "optB88-vdW": 1.24, "rev-vdW-DF2": 1.3, "ωB97M-V": 1.66}, "agreement": "The slab's 5 methods with dispersion agree on the sign, and span 0.42 eV, or 30% of r²SCAN+rVV10's value."}, {"quantity": "reaction energy with all the products on the surface, from the reactants apart", "eV": {"r²SCAN+rVV10": -1.9, "HSE06-D3(BJ)": -1.97, "optB88-vdW": -1.97, "rev-vdW-DF2": -1.82, "ωB97M-V": -1.94}, "agreement": "The slab's 5 methods with dispersion agree on the sign, and span 0.15 eV, or 8% of r²SCAN+rVV10's value."}], "notes": ["Where two minima follow each other on the path, the saddle between them wasn't located. They can differ in conformation or in bonding.", "HSE06-D3(BJ)'s values are less sure, since the program warned of the saddle (dispersion reference change)."], "states": [{"state": "the saddle", "is": "a saddle", "energy_eV": 1.4, "lengths_Å": {"C83–Si49": 2.11, "C84–Si52": 2.82, "Si49–Si52": 2.98}, "angles_deg": {"Si52–Si49–C83": 89, "Si49–Si52–C84": 42}, "imaginary_wavenumber_per_cm": 125, "bonded_neighbours_Å": {"Si49": "H73 1.54, C84 2.08, C83 2.11, Si48 2.35, Si41 2.36", "Si52": "H76 1.50, Si43 2.34, Si44 2.37", "C83": "C84 1.26, C82 1.47, Si49 2.11", "C84": "C83 1.26, C85 1.49, Si49 2.08"}, "loewdin_charges_e": {"Si49": 0.45, "Si52": 0.01, "C83": -0.03, "C84": -0.04, "mean of all atoms": 0.04}, "gap_eV": {"r²SCAN+rVV10": 1.44, "HSE06-D3(BJ)": 1.83}, "dipole_e_Å": 0.61}, {"state": "the path's end", "is": "a minimum", "energy_eV": -1.9, "lengths_Å": {"C83–Si49": 1.89, "C84–Si52": 1.89, "Si49–Si52": 3.69}, "bonded_neighbours_Å": {"Si49": "H73 1.50, C83 1.89, Si48 2.35, Si41 2.36", "Si52": "H76 1.50, C84 1.89, Si44 2.35, Si43 2.35", "C83": "C84 1.35, C82 1.52, Si49 1.89", "C84": "C83 1.35, C85 1.52, Si52 1.89"}, "loewdin_charges_e": {"Si49": 0.4, "Si52": 0.4, "C83": -0.2, "C84": -0.2, "mean of all atoms": 0.04}, "gap_eV": {"r²SCAN+rVV10": 1.72, "HSE06-D3(BJ)": 2.16}, "dipole_e_Å": 0.32}]}], "rates": {"about": "Rates are by transition-state theory, from each named method's energies on r²SCAN+rVV10's structures, with a value for each temperature. The spread is the range of the methods' logarithms. rev-vdW-DF2 and optB88-vdW are close kin, so their agreement shows little. Gases are ideal, with their translation, rigid rotation, symmetry number and spin. Calculated vibrations are r²SCAN+rVV10's harmonic ones, of the whole molecule and of the surface's light atoms that it engages. A small imaginary one counts as real, and any under 50 cm⁻¹ is raised to that. Estimated vibrations come from a rule of ours, which turns a gas's rigid motions into soft vibrations and is fitted to calculated ones, so their prefactors are only typical ones. On 919 calculated states, most of them outside that fit, it misses the free energy's thermal part by 12% on average (about 13-fold in a rate at 280 °C), and by far more with bulky ligands, so it's shifted to match a like calculated state where there is one. Every site is taken to cover 0.2 nm², to match the calculated one, to ignore its neighbours and to trap each molecule that strikes it while it's empty. Desorption follows from that by detailed balance. “At once” marks a constant over kT/h, about 10¹³ s⁻¹, where this theory fails and no spread is given. A reaction's rate is how fast an unreacted site is converted for good, if that were its only reaction. A product can fall back until its by-product leaves, or until a further step uses it up, which is assumed to take a second. Only the time that a site spends unreacted is counted, so a rate can exceed that step's. The rate includes the wait for a molecule, so it can't exceed the collisions, and methods that all reach that limit may still differ on the barrier. Tunnelling, other conformers and a weakly bound molecule's free gliding are left out, so the spread isn't the whole error. These are single steps on an ideal face, and not rates of growth.", "celsius": [150, 250, 350, 450], "gas_pressure_Pa": 10, "log10_collisions_with_a_site_per_second": [4.5, 4.4, 4.4, 4.3], "the_whole_molecule": {"vibrations": "calculated", "entropy_of_adsorption_J_per_mol_K_at_250_C_and_1_bar": -155, "desorption": {"log10_rate_constant_per_second": {"r²SCAN+rVV10": ["at once", "at once", "at once", "at once"], "rev-vdW-DF2": ["at once", "at once", "at once", "at once"], "optB88-vdW": [11.4, 12.4, 13.0, "at once"], "HSE06-D3(BJ)": [11.9, 12.7, "at once", "at once"], "ωB97M-V": [12.2, 13.0, "at once", "at once"]}}, "log10_share_of_sites_taken_if_it_did_not_react": {"r²SCAN+rVV10": [-8.8, -9.4, -9.9, -10.1], "rev-vdW-DF2": [-8.6, -9.3, -9.7, -10.0], "optB88-vdW": [-6.9, -7.9, -8.6, -9.1], "HSE06-D3(BJ)": [-7.4, -8.3, -8.9, -9.3], "ωB97M-V": [-7.7, -8.6, -9.1, -9.5], "spread": [1.9, 1.5, 1.3, 1.0]}}, "reactions": [{"equation": "Si–H* + hexyne → Si–(hexyne·H)*", "vibrations": "calculated", "over_its_transition_state_from_the_bound_molecule": {"log10_prefactor_per_second_at_250_C": 11.3, "arrhenius_activation_energy_eV_at_250_C": {"r²SCAN+rVV10": 1.11, "rev-vdW-DF2": 1.02, "optB88-vdW": 1.12, "HSE06-D3(BJ)": 1.24, "ωB97M-V": 1.78}, "log10_rate_constant_per_second": {"r²SCAN+rVV10": [-1.9, 0.6, 2.3, 3.6], "rev-vdW-DF2": [-0.8, 1.5, 3.1, 4.2], "optB88-vdW": [-2.0, 0.5, 2.3, 3.5], "HSE06-D3(BJ)": [-3.4, -0.6, 1.3, 2.7], "ωB97M-V": [-9.9, -5.8, -3.1, -1.1], "spread": [9.1, 7.3, 6.2, 5.3]}}, "log10_reverse_rate_constant_per_second": {"r²SCAN+rVV10": [-19.7, -13.3, -9.0, -5.9], "rev-vdW-DF2": [-17.5, -11.6, -7.6, -4.6], "optB88-vdW": [-18.0, -12.0, -7.9, -5.0], "HSE06-D3(BJ)": [-21.5, -14.8, -10.3, -7.0], "ωB97M-V": [-26.6, -19.0, -13.8, -10.0], "spread": [9.1, 7.4, 6.2, 5.4]}, "log10_chance_that_a_colliding_molecule_reacts_before_it_leaves": {"r²SCAN+rVV10": [-15.1, -13.2, -11.9, -10.9], "rev-vdW-DF2": [-13.9, -12.2, -11.0, -10.1], "optB88-vdW": [-13.4, -11.8, -10.7, -9.9], "HSE06-D3(BJ)": [-15.3, -13.4, -12.0, -11.0], "ωB97M-V": [-22.1, -18.8, -16.6, -14.9], "spread": [8.7, 7.0, 5.9, 5.0]}, "log10_rate_per_site_per_second_if_it_were_the_only_reaction": {"r²SCAN+rVV10": [-10.7, -8.8, -7.5, -6.5], "rev-vdW-DF2": [-9.4, -7.8, -6.6, -5.8], "optB88-vdW": [-8.9, -7.4, -6.3, -5.5], "HSE06-D3(BJ)": [-10.9, -8.9, -7.6, -6.7], "ωB97M-V": [-17.6, -14.4, -12.2, -10.6], "spread": [8.7, 7.0, 5.9, 5.1]}}, {"equation": "hexyne → C₆H₁₀*, with new covalent bonds", "vibrations": "calculated and estimated", "over_its_transition_state_from_the_bound_molecule": {"log10_prefactor_per_second_at_250_C": 11.3, "log10_rate_constant_per_second": {"r²SCAN+rVV10": [-9.7, -5.7, -3.0, -1.0], "rev-vdW-DF2": [-8.8, -4.9, -2.3, -0.4], "optB88-vdW": [-9.7, -5.7, -2.9, -1.0], "HSE06-D3(BJ)": [-10.6, -6.4, -3.6, -1.5], "ωB97M-V": [-13.9, -9.1, -5.8, -3.4], "spread": [5.1, 4.2, 3.5, 3.0]}}, "log10_rate_per_site_per_second_if_it_were_the_only_reaction": {"r²SCAN+rVV10": [-18.5, -15.2, -12.8, -11.1], "rev-vdW-DF2": [-17.3, -14.2, -12.0, -10.4], "optB88-vdW": [-16.6, -13.6, -11.5, -10.0], "HSE06-D3(BJ)": [-18.0, -14.7, -12.5, -10.8], "ωB97M-V": [-21.6, -17.7, -14.9, -13.0], "spread": [5.0, 4.1, 3.4, 3.0]}}]}, "run_times": ["placing of the adsorbate's starts, by geometry alone: 5 s on 4 vCPUs (Intel Xeon).", "relaxations with a learned potential, and not DFT, 2 runs (96 atoms): 3 to 44 s each on one shared H100.", "anneals by molecular dynamics, and relaxations with a learned potential, and not DFT, 3 runs (96 atoms): 23 to 46 s each on one shared H100.", "search for poses with the learned potential PET-MAD-S 1.6.0 and D3 (96 atoms): 835 s on 16 vCPUs (AMD EPYC).", "r²SCAN+rVV10 relaxation, with the learned potential PET-MAD choosing the steps, 12 runs (80 to 96 atoms): 36 to 126 s each on 16 vCPUs (AMD EPYC, Intel Xeon).", "r²SCAN+rVV10 single point, with a search for lower electronic states, 14 runs (80 to 96 atoms): 51 to 388 s each on 16 vCPUs (AMD EPYC, Intel Xeon).", "r²SCAN+rVV10 relaxation of a molecule in the DFT code, with the learned potential PET-MAD choosing the steps (16 atoms): 26 s on 8 vCPUs (AMD EPYC).", "r²SCAN+rVV10 single point of a molecule in the DFT code, with a search for lower electronic states (16 atoms): 24 s on 8 vCPUs (AMD EPYC).", "search for the step's paths with the learned potential PET-MAD and D3(BJ) (96 atoms): 2,202 s on 32 vCPUs (Intel Xeon).", "first guesses at the step's saddles with the learned potential PET-MAD and D3(BJ) (96 atoms): 223 s on 16 vCPUs (AMD EPYC).", "searches for saddles and their ends with a learned potential, and not DFT, 3 runs (96 atoms): 34 to 252 s each on one shared H100.", "turning groups about their bonds, with no energies: 3 s on 4 vCPUs (Intel Xeon).", "checks of the proposed structures with the learned potential PET-MAD and D3(BJ) (96 atoms): 131 s on 8 vCPUs (AMD EPYC).", "r²SCAN+rVV10 search for saddles and their ends in the DFT code, with the learned potential PET-MAD choosing the steps, 2 runs (96 atoms): 2,593 to 5,136 s each on 32 vCPUs (AMD EPYC, Intel Xeon).", "search for the lowest product with the learned potential PET-MAD and D3(BJ) (96 atoms): 305 s on 16 vCPUs (Intel Xeon).", "r²SCAN+rVV10 search near a path's top in the DFT code, with the learned potential PET-MAD choosing the steps, 3 runs (96 atoms): 225 to 356 s each on 16 vCPUs (AMD EPYC).", "rev-vdW-DF2 single point, with a search for lower electronic states, 4 runs (80 to 96 atoms): 32 to 94 s each on 16 vCPUs (AMD EPYC, Intel Xeon).", "optB88-vdW single point, with a search for lower electronic states, 4 runs (80 to 96 atoms): 35 to 411 s each on 16 vCPUs (AMD EPYC, Intel Xeon).", "HSE06-D3(BJ) single point, with a search for lower electronic states, 2 runs (96 atoms): 336 to 880 s each on 16 vCPUs (Intel Xeon).", "ωB97M-V single point, with a search for lower electronic states, 2 runs (96 atoms): 1,147 to 3,407 s each on 16 vCPUs (AMD EPYC, Intel Xeon).", "rev-vdW-DF2 single point of a molecule in the DFT code, with a search for lower electronic states (16 atoms): 23 s on 8 vCPUs (AMD EPYC).", "optB88-vdW single point of a molecule in the DFT code, with a search for lower electronic states (16 atoms): 21 s on 8 vCPUs (AMD EPYC).", "HSE06-D3(BJ) single point of a molecule in the DFT code, with a search for lower electronic states (16 atoms): 32 s on 8 vCPUs (AMD EPYC).", "ωB97M-V single point of a molecule in the DFT code, with a search for lower electronic states (16 atoms): 101 s on 8 vCPUs (AMD EPYC).", "HSE06-D3(BJ) single point, with a search for lower electronic states (80 atoms): 20 s on one H200.", "ωB97M-V single point, with a search for lower electronic states, 2 runs (80 to 96 atoms): 42 to 55 s each on one H100.", "HSE06-D3(BJ) single point, with a search for lower electronic states (96 atoms): 18 s on one H100.", "rev-vdW-DF2 single points on 3 structures in the DFT code, with a search for lower electronic states (96 atoms): 173 s on 16 vCPUs (AMD EPYC).", "optB88-vdW single points on 3 structures in the DFT code, with a search for lower electronic states (96 atoms): 201 s on 16 vCPUs (AMD EPYC).", "HSE06-D3(BJ) single points on 3 structures in the DFT code, with a search for lower electronic states (96 atoms): 4,502 s on 16 vCPUs (Intel Xeon).", "ωB97M-V single points on 3 structures in the DFT code, with a search for lower electronic states (96 atoms): 3,587 s on 16 vCPUs (AMD EPYC).", "r²SCAN+rVV10 force constants by finite differences in the DFT code, 10 runs (80 to 96 atoms): 172 to 1,396 s each on 16 vCPUs (AMD EPYC, Intel Xeon).", "r²SCAN+rVV10 force constants by finite differences in the DFT code (16 atoms): 395 s on 8 vCPUs (AMD EPYC)."]}